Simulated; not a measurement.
{"formula": "Li3AmO4", "space_group": "I4/mmm", "property": "magnetic ground state among collinear orders", "method": {"name": "r²SCAN", "program": "dft", "known_error": "On compounds of Ce, Yb and the actinides in our tests, it told rightly whether a magnet has a net moment or is an antiferromagnet in 29 of 41, and gave moments to 30 of 43 that have no magnetic order."}, "notes": ["The moments are spins alone, and a site's is that within a sphere whose radius is about 0.4 of its atom's shortest bond.", "A label such as O2 counts that element's sites, in the structure's order.", "The values with spin–orbit coupling rest on a further run, with no atom moved and the spins started along c. All the others leave it out.", "Nearly all the compounds of Am from which the hull is built are copies of like elements' compounds, so a missing competing phase is likelier than usual.", "A partly filled 5f shell has several states in r²SCAN, and a calculation can end in one that is up to 0.1 eV per atom above the lowest, with another gap and another ranking of the magnetic orders. In our tests against measurement, r²SCAN bound trivalent americium too weakly, by about 0.8 eV for each Am atom, and tetravalent by 0.4. So it can make americium divalent where it really isn't.", "The moments on americium are the spins alone, without the orbital moment, which opposes the spin and is usually as large or larger. The real moments on americium, and their order, may be quite different, or they may vanish.", "The fillings of the 5f orbitals in these states weren't compared, so some of the difference between them may not be a coupling of the spins.", "r²SCAN puts the filled 5f levels of americium too high and the empty ones too low, so the real gap may be much wider than r²SCAN's, as it was by 1.5 to 2 eV in our tests of three dioxides.", "With spin–orbit coupling a gap in r²SCAN is usually too narrow, so it needn't be nearer the real one than the gap without."], "caution": "Some of these results are doubtful; see the notes after them.", "values": {"magnetic_order": "antiferromagnetic", "kind_of_order_is_decided_in_this_method": true, "net_moment_μB_per_formula_unit": 0.0, "site_moments_μB": {"Am": [3.73, -3.73], "O2": [0.14, -0.14]}, "with_spin_orbit": {"sizes_of_spin_moments_μB": {"Am": 3.55}}, "without_it_on_the_same_k_points": {"sizes_of_spin_moments_μB": {"Am": 3.73}}, "list_of_orders": [{"order": "the ground state's order (spins opposed in all of the Am–Am pairs at 4.41 Å and half at 5.21 Å)", "energy_meV_per_magnetic_atom": -39}, {"order": "spins opposed in half of the Am–Am pairs at 4.41 Å and half at 5.21 Å", "energy_meV_per_magnetic_atom": -21}, {"order": "parallel spins", "energy_meV_per_magnetic_atom": 0}, {"order": "spins opposed in none of the Am–Am pairs at 4.41 Å and all at 5.21 Å", "energy_meV_per_magnetic_atom": 2.2}]}, "structure": {"cell": {"a": 4.406, "c": 8.352}, "sites": [["Li", "2a", 0, 0, 0], ["Li", "4d", 0, 0.5, 0.25], ["Am", "2b", 0, 0, 0.5], ["O", "4c", 0, 0.5, 0], ["O", "4e", 0, 0, 0.2635]], "relaxed_in": "r²SCAN", "starting_structure": "a guess, made by putting other elements into another crystal's structure, with its cell estimated from like compounds, by learned potentials and a fit to DFT's volumes"}, "ground_state": {"method": "r²SCAN", "program": "dft", "energy_above_hull_meV_per_atom": 0}, "notes_on_the_results": {"notes": ["By their coarse meshes of k-points, the list's energies can be several meV off.", "Spins are opposed in all of the Am–Am pairs at 4.41 Å and in half at 5.21 Å. The spins form alternating (110) layers, 3.1 Å apart. The pairs that O bridges at over 140° are Am–O–Am at 4.41 Å (180°), all opposed.", "This is the lowest state found from four collinear starts. The list's distances and energies, per Am, are from rougher runs with fewer k-points, on the structure relaxed from parallel spins. With the two compared states relaxed and with the full k-points, this state lies 39 meV per Am below parallel spins."]}}